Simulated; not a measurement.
{"formula": "Cu3In2GaSe6", "space_group": "C2", "property": "point defect", "of": {"defect": "Mg on Ga's site"}, "method": {"name": "r²SCAN supercell at one k-point, searched from several starting structures in PBEsol, corrected for its size, and set against HSE06's band edges", "program": "VASP 6.6.1, with our DFT code for the band edges and the permittivity, and pydefect 0.10.1 for the correction", "known_error": "Twenty-four acceptors' levels were 0.26 eV from measured ones on average, and mostly too deep; formation energies were 0.5 eV off for Schottky and Frenkel pairs, nearly all in halides, and a like calculation of neutral oxygen vacancies was 0.8 eV off."}, "notes": ["Only the nearest neighbours are listed, so longer bonds may be left out.", "The remaining notes are on the crystal's structure and ground state.", "r²SCAN puts Cu's and Ag's filled d levels too high, so such a compound's gap is typically 0.6 to 1.1 eV too narrow, and can close."], "caution": "Some of these results are doubtful; see the notes after them.", "structure": {"cell": {"a": 8.107, "b": 11.491, "c": 12.828, "beta": 108.41}, "sites": [["Cu", "2a", 0, 0, 0], ["Cu", "2b", 0, 0.2508, 0.5], ["Cu", "4c", 0.1661, 0.502, 0.3288], ["Cu", "4c", 0.1717, 0.7517, 0.8412], ["In", "2a", 0, 0.501, 0], ["In", "2b", 0, 0.7516, 0.5], ["In", "4c", 0.1656, 1.0014, 0.3295], ["Ga", "4c", 0.1659, 0.2509, 0.8318], ["Se", "4c", 0.0745, 0.6287, 0.6802], ["Se", "4c", 0.0765, 0.8686, 0.1552], ["Se", "4c", 0.089, 0.3692, 0.1752], ["Se", "4c", 0.0968, 0.1321, 0.6652], ["Se", "4c", 0.2306, 0.3798, 0.4897], ["Se", "4c", 0.2326, 0.1303, -0.0034]], "relaxed_in": "r²SCAN", "starting_structure": "a calculated one from the Materials Project"}, "values": {"host_band_gap_eV": 0.95, "stable_charges": [0, -1], "transition_levels": [{"charges": "0/-1", "above_valence_band_eV": 0.04, "below_conduction_band_eV": 0.91, "kind": "shallow acceptor"}], "formation_energy_with_fermi_level_at_valence_band_top_eV": {"0": 0.69, "-1": 0.73}, "formation_energy_with_fermi_level_in_mid_gap_eV": 0.26, "growth_for_these_energies": {"favours_the_defect": "most", "chemical_potentials_from_elements_at_0_K_eV": {"Mg": -2.47, "Ga": -1.34}, "in_equilibrium_with": ["solid CuGaSe₂ from the Materials Project", "solid MgSe from the Materials Project", "solid Cu₂GaSe₃ from OQMD"]}}, "ground_state": {"method": "r²SCAN", "program": "our DFT code", "energy_above_hull_meV_per_atom": 4, "magnetic_order": "none"}, "notes_on_the_results": {"notes": ["Charges from +1 to −1 were calculated, in a supercell of 72 atoms whose images lie 11.5 Å apart. There, at one mean-value k-point, away from Γ, VASP relaxed seven defect structures with PBEsol, and then, with r²SCAN, the best at each charge that the defect held. A relaxation stops, often at its first step in the second functional, once it is predicted to gain under 4 meV more in the first or 8 meV in the second, and that gain is counted. One that runs out of steps may have up to 50 meV left. The size correction (after Kumagai and Oba) uses a static permittivity of 11.7 to 12.3 by axis, from our DFT code's perturbation theory with r²SCAN. That functional gives this crystal a direct gap of only 0.20 eV, so the permittivity is a rough one, from a coarse k-mesh that avoids the points of high symmetry.", "Aligned by the mean electrostatic potential, HSE06's valence-band top lies 0.58 eV below r²SCAN's, and its conduction-band bottom 0.17 eV above r²SCAN's, whose gap is 0.20 eV with the supercell's settings. Unless it is said below, a deep level stays put while those edges move, so its depth changes by that edge's shift.", "The level (0/−1) is shallow: no deeper state of its hole was found by a search that began in PBEsol, and a hydrogen-like model with a calculated band mass of 0.46 free-electron masses binds it by roughly 0.043 eV.", "At a charge of −1, it has 4 Se at 2.54 Å, where Ga had 4 Se at 2.45 Å.", "These energies put the crystal 4 meV per atom above its competing phases of other formulas, which is within the functional's error, so it is taken as level with them, which narrows the chemical potentials' range or fixes them.", "With the Fermi level less than 0.22 eV below the conduction-band bottom its energy is below zero, so it would form until it had pushed the Fermi level back."]}, "run_times": {"this_property": ["Our DFT code, r²SCAN single point (24 atoms, 18 k-points): 31 s on 4 vCPUs (AMD EPYC).", "Our DFT code, HSE06 single point, 2 runs (24 atoms, 30 k-points): 5.0 to 5.2 min each on 32 vCPUs (AMD EPYC).", "Our DFT code, HSE06 single point with band energies (24 atoms, 30 k-points, bands at 5 k-points): 8.4 min on 32 vCPUs (AMD EPYC).", "Our DFT code, r²SCAN single point with band energies (24 atoms, 45 k-points, bands at 4 k-points): 22 s on 16 vCPUs (AMD EPYC).", "Our DFT code, r²SCAN DFPT permittivity and Born charges with their ground state (24 atoms, 18 k-points): 20 min on 16 vCPUs (AMD EPYC).", "Our DFT code, r²SCAN DFPT Γ-point phonons with their ground state (24 atoms, 18 k-points): 3.8 min on 16 vCPUs (AMD EPYC).", "pydefect, finite-size charge corrections, 6 runs: 3 s each on 4 vCPUs (AMD EPYC), summing to 18 s.", "Its runs, timed or not, include those on the perfect crystal, and any on an element, but not those behind its hull of competing phases."]}}